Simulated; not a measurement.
{"formula": "Ba3V2O8", "space_group": "R-3m", "property": "an insulator's band gap by Slater's half-occupation idea, a semilocal stand-in for GW", "method": {"name": "the DFT-1/2 method, starting from the crystal as relaxed in r²SCAN", "program": "VASP 6.6.1; Quantum ESPRESSO 7.5 for the free atoms' tabulated potentials", "run_in": "PBEsol-1/2", "in_general": "Ferreira, Marques and Teles's method (2008) adds to PBEsol the change in an atom's potential on losing half an electron, cut off to give the widest gap. It is self-consistent, without spin–orbit coupling. Against Tran and Blaha's measured gaps (2017), ours average 0.3 eV too wide for 32 semiconductors (at worst 1.0), and too narrow for five wide-gap oxides (0.5), seven wide-gap halides (1.0), and copper(I) oxide and halides (0.9). Quantum ESPRESSO's atomic code gives that change in the potential, and VASP the levels. Our own scripts trim the change, add it to the PAW data, choose the shells and radii, and find the band edges.", "caveats": ["Its base functional and its rule for d shells were kept here partly because the alternatives overshot measured gaps further, and this crystal may have been among those compared."]}, "structure": {"cell": {"a": 5.79, "c": 21.344}, "sites": [["Ba", "3a", 0, 0, 0], ["Ba", "6c", 0, 0, 0.2051], ["V", "6c", 0, 0, 0.4072], ["O", "6c", 0, 0, 0.3276], ["O", "18h", 0.161, 0.839, 0.5657]], "relaxed_in": "r²SCAN", "starting_structure": "a measured one from the Crystallography Open Database"}, "values": {"band_gap_in_PBEsol-1/2_in_eV": 4.8, "excess_of_the_least_direct_gap_over_the_band_gap_in_PBEsol-1/2_in_eV": 0.04}, "notes_on_the_results": {"notes": ["Band gap in PBEsol-1/2, by VASP, on the structure that r²SCAN gave: 4.80 eV, indirect, from the zone-boundary point k = (0, 0, 1.5) to the zone-boundary point k = (0.5, 0, 0.5). The least direct gap is 4.84 eV, at the zone-boundary point k = (0.5, 0, 0.5). Here k is in the reciprocal axes of the conventional cell.", "In plain PBEsol, the valence top's projection on the atoms' orbitals is 98% O p. Half an electron was taken from O 2p.", "The radius was scanned on a coarser k-mesh, where plain PBEsol gives a gap of 3.76 eV. With O 2p's potential cut off at 1.24, 1.45 and 1.70 Å, the gap is 4.70, 4.79 and 4.45 eV, so 1.38 Å was taken, at the peak of a curve through those.", "With the correction, the projection is 97% O p at the valence top, and 82% V d and 15% O p at the conduction bottom.", "Band gap in r²SCAN itself, by our DFT code in the ground state: 4.19 eV, indirect, from the zone-boundary point k = (0, 0, 1.5) to the zone-boundary point k = (0.5, 0, 0.5)."]}, "run_times": {"this_calculation": ["VASP, PBEsol-1/2 ground state and band-edge search, with the coarser runs that choose the correction (13 atoms, 4×4×4 k-mesh): 4.0 min on 16 vCPUs (AMD EPYC)."]}}